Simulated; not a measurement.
{"formula": "HfNbMoIr", "space_group": "F-43m", "property": "plasma frequency and Fermi velocity", "method": {"name": "r²SCAN", "program": "The DFT code and BoltzTraP2 26.3.1", "known_error": "In our tests on 28 metals, its plasma frequencies missed the measured ones by 13% in the median and were mostly too high, most of all in the magnets Fe and FeSn, at 1.7 and 2.6 times the measured."}, "notes": ["BoltzTraP2 interpolated the bands from 256 irreducible k-points. The sums over the Fermi surface are at 300 K, without spin–orbit coupling. The plasma frequency is Drude's, unscreened. All electrons are taken to have one mean free path λ, which isn't calculated. Correlations that make electrons heavier are left out."], "values": {"plasma_frequency_eV": 3.39, "rms_fermi_velocity_1e5_m_per_s": 5.55, "resistivity_times_mean_free_path_1e-16_ohm_m2": 25.6}, "structure": {"cell": {"a": 6.46}, "sites": [["Hf", "4a", 0, 0, 0], ["Nb", "4b", 0.5, 0.5, 0.5], ["Mo", "4c", 0.25, 0.25, 0.25], ["Ir", "4d", 0.75, 0.75, 0.75]], "relaxed_in": "r²SCAN", "starting_structure": "a calculated one from the Alexandria database"}, "ground_state": {"method": "r²SCAN", "program": "dft", "energy_above_hull_meV_per_atom": 42, "magnetic_order": "none"}, "notes_on_the_results": {"notes": ["On their own k-mesh, these sums have 0.24 states per eV and atom at the Fermi level."]}, "run_times": {"this_property": ["r²SCAN single point with band energies, 5 runs (4 atoms, 9×9×9 k-mesh): from 7 s (bands at 47 k-points) to 24 s (bands at 320 k-points) on 4 vCPUs (AMD EPYC), summing to 76 s.", "BoltzTraP2, band interpolation and Boltzmann transport, 3 runs (4 atoms, 4 bands): from 8 s (47 irreducible k-points) to 8 s (256 irreducible k-points) on 4 vCPUs (Intel Xeon), summing to 24 s.", "Together these used 6.7 vCPU-minutes."]}}